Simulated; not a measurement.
{"title": "Later ligand exchange, on amorphous SiO₂ with 4.1 OH per nm²: first Zr(NMe₂)₄ binds at O–H and loses NMe₂ as HNMe₂; then the grafted group loses NMe₂ as HNMe₂ to another O–H; and in this step the grafted group loses NMe₂ as HNMe₂ to another O–H", "sort": "later ligand exchange", "process": "Steps of this sort occur in a precursor's half-cycle of atomic layer deposition. These molecules and this surface are one of many combinations that were calculated for comparison, and need not be a working process.", "equation": "O–H* + (O)₂Zr(NMe₂)₂* → (O)₃Zr(NMe₂)* + HNMe₂", "notation": "A star marks what is bound to the surface. The atoms before a grafted atom count the surface's hydrogens that its ligands have taken, and it may be bonded to more. NMe₂ is dimethylamido.", "surface": "amorphous SiO₂ with 4.1 OH per nm², carrying the product of O–H* + Zr(NMe₂)₄ → O–Zr(NMe₂)₃* + HNMe₂, and then of O–H* + O–Zr(NMe₂)₃* → (O)₂Zr(NMe₂)₂* + HNMe₂. Its Zr atom is bonded to two O of the face's own", "molecules": ["Zr(NMe₂)₄, tetrakis(dimethylamido)zirconium (TDMAZ)", "HNMe₂, dimethylamine"], "series": [{"series": "on several surfaces: first Zr(NMe₂)₄ binds at X–H and loses NMe₂ as HNMe₂; then the grafted group loses NMe₂ as HNMe₂ to another X–H; and in this step the grafted group loses NMe₂ as HNMe₂ to another X–H", "what_changes": "the surface", "here": "amorphous SiO₂ with 4.1 OH per nm²"}, {"series": "on amorphous SiO₂ with 4.1 OH per nm²: first M(NMe₂)₄ binds at O–H and loses NMe₂ as HNMe₂; then the grafted group loses NMe₂ as HNMe₂ to another O–H; and in this step the grafted group loses NMe₂ as HNMe₂ to another O–H", "what_changes": "the central atom M", "here": "Zr"}, {"series": "on amorphous SiO₂ with 4.1 OH per nm²: first ZrL₄ binds at O–H and loses L as HL; then the grafted group loses L as HL to another O–H; and in this step the grafted group loses L as HL to another O–H", "what_changes": "the ligand L", "here": "NMe₂"}, {"series": "on amorphous SiO₂ with 4.1 OH per nm²: first a precursor of Zr binds at O–H and loses NMe₂ as HNMe₂; then the grafted group loses NMe₂ as HNMe₂ to another O–H; and in this step the grafted group loses NMe₂ as HNMe₂ to another O–H", "what_changes": "the rest of the precursor", "here": "Zr(NMe₂)₄"}, {"series": "on amorphous SiO₂ with 4.1 OH per nm²: Zr(NMe₂)₄ loses one NMe₂ after another, the first as it arrives from the gas", "what_changes": "the number of ligands already lost", "here": 2}], "method": {"slab": "The slab was cut from a glass that the learned potential PET-MAD-S 1.6 quenched from the melt, and that r²SCAN+rVV10 relaxed to zero stress. Its lower part is held, and the cut bonds there are capped with H or OH. That potential chose which silanols to condense, and annealed the top, and r²SCAN+rVV10 then chose among several forms. This is one patch of 1.5 nm² of one glass, whose sites differ from each other and from other patches'. It has strained small rings, and hollows about 5 Å deep. The first exchange was kept to silanols with another Si's within 3.2 Å, so that a second is in reach. For this record DFT relaxed all but the 34 held atoms of the slab's 118 (ZrSi₂₉C₄H₂₂N₂O₆₀), in a periodic cell of 12.05 by 12.04 Å at 91° (1.45 nm²) that is 27.5 Å high.", "dft": "Plane-wave PAW DFT in our DFT code, with a cutoff of 540 eV (around which the plane waves fade out), the Γ point alone, Gaussian smearing of 0.01 eV and a dipole correction. Each gas is one molecule in a box, at the same cutoff. Structures were converged on r²SCAN+rVV10's own forces, to 0.03 eV/Å unless a doubt says otherwise, by our optimiser, in which a learned potential only chooses the next point. Each energy is then a single point with a search for lower electronic states, magnetic ones included. The values in HSE06-D3(BJ), rev-vdW-DF2, RPBE and ωB97M-V are such single points on r²SCAN+rVV10's structures, and not those methods' own minima or saddles. RPBE has no dispersion term, so can put a state that dispersion binds, as it does a large adsorbed molecule, far too high.", "search": "Paths were searched with the potential PET-MAD (PET-MAD-S 1.6, learned from r²SCAN without spin), with D3(BJ) added. From 8 choices of reacting atoms it relaxed 213 poses with the bonds half made, tried to climb from 32 of them to saddles, and drove the bonds from 20 other starts, and found 38 paths, repeats included. The choices were of these sorts: at an OH bonded to one Si, with that group's own hydrogen; at an OH bonded to one Si, with the proton of a neighbour, an OH bonded to one Si. A second learned potential made 161 further searches for saddles. 8 of the lowest paths were then tried in DFT. The record gives one that runs downhill from the gas if there is one, and otherwise the lowest, preferring those without side reactions. A lower path, or another reaction altogether, may exist.", "clusters": "A value “on a cluster” is the slab's in ωB97M-V, plus the named method's less ωB97M-V's on C2H18N2O4Si2Zr, which is cut from each structure around the reacting atoms, with H on its 10 cut bonds. A gas is its own cluster. Those runs are our DFT code's, all-electron and scalar-relativistic, with the functionals in x2c-TZVPPall with added diffuse functions, and with no counterpoise correction. CCSD(T) is on restricted Hartree–Fock orbitals, with a frozen core and frozen natural orbitals, in x2c-TZVPPall, and MP2 adds the step to x2c-QZVPPall with diffuse functions, without extrapolating. Whatever the cluster leaves out, such as most of a molecule's binding by dispersion, stays the hybrid's. As a test of the cut, the change from r²SCAN+rVV10 to ωB97M-V in the reaction energy differs by 0.02 eV between cluster and slab, or 11% of that value.", "zero_point_terms": "They are harmonic, from the vibrations of 19 atoms at and around the reacting bonds, with all the others held. Each is for r²SCAN+rVV10's own states, and needn't suit a method whose value is between others.", "warnings": "The optimiser's points go through the program's interface for dynamics, which can warn of a trajectory's energy whenever the search jumps to an unrelated structure. A real change of electronic state at a given structure shows against its single point, and is then listed as a doubt."}, "known_errors": ["This sort of step missed our check against measurements. Against 4 measured apparent activation energies, of silanes with silica's OH and of water with Al–CH₃, with zero-point terms added, r²SCAN+rVV10 was off by 0.27 eV on average (31% of their mean size), and too low in 2. On the same structures the error was 0.26 eV (30%) in HSE06-D3(BJ), 0.28 eV (33%) in rev-vdW-DF2, 0.48 eV (56%) in RPBE. Of 5 differences over 0.3 eV between those cases, r²SCAN+rVV10 had the right sign in 3, and was off by 0.45 eV (55%) on average. One reference was measured in supercritical CO₂, and one is our slope through two measured rates. No barrier of a metal precursor, or on a nitride, was checked. As a rough test of energies, one molecule's ligand exchanges in r²SCAN+rVV10 released this share of a whole cycle's measured heat, which includes the film's condensation: 72% for Al₂O₃.", "In 97 random steps of this kind, searched with one potential, a second search with twice the tries found a path more than 0.1 eV lower, or one with no barrier, in 16, where barriers averaged 0.9 eV. Three slower ones hadn't ended, and neither search can find a mechanism that wasn't among its routes.", "On our structures, mostly of non-metals, VASP's single points repeated 133 of r²SCAN+rVV10's barriers to 0.008 eV on average (1% of their mean size), and 159 reaction energies to 0.012 eV (1%). A finer k-mesh moved such values by under 0.01 eV on average (under 1%), and by 0.17 eV at most.", "Energies are electronic ones, extrapolated to no smearing, with no zero-point, thermal or entropy terms and no spin–orbit coupling. They hold for this slab and coverage, and the slab's size wasn't varied for this case."], "doubts": ["Some of these results are doubtful; see the notes after them."], "reacting_bonds": {"site_and_mechanism": "at an OH bonded to one Si, with the proton of a neighbour, an OH bonded to one Si", "bonds_to_form": ["H98–N111", "Zr100–O95"], "bonds_to_break": ["O97–H98"], "pairs_that_the_search_drew_together": ["H96–O97"], "bonds_free_to_break_or_stay": ["Zr100–N111", "O95–H96"]}, "outcome": "No barrier was found along this path. DFT followed it downhill to the reacted state. It starts 0.08 eV above the surface before the step. That took a rough scan of the bonds' lengths out of a shallow minimum, which rose by no more than 0.01 eV. The path's largest rise is from the path's end to the products apart.", "values": [{"quantity": "barrier from the path's start to its end", "definition": "No saddle was found, in r²SCAN+rVV10. The other methods didn't test that.", "eV": {"r²SCAN+rVV10": 0.0}}, {"quantity": "largest rise", "definition": "Each method's own largest rise from one state to a later one, between the reactants and the products, among the states that it calculated. In r²SCAN+rVV10 it's from the path's end to the products apart.", "eV": {"r²SCAN+rVV10": 1.05, "CCSD(T) on a cluster": 1.12, "HSE06-D3(BJ)": 0.99, "rev-vdW-DF2": 0.96, "RPBE": 0.28, "ωB97M-V": 1.06}, "agreement": "The slab's 4 methods with dispersion span 0.10 eV, or 10% of r²SCAN+rVV10's value.", "zero_point_term_to_add_eV": {"r²SCAN+rVV10": -0.09}}, {"quantity": "reaction energy", "definition": "The energy of the products apart less that of the surface before the step. It's negative where the step releases energy. The surface after was relaxed from this path's end, and may not be in its lowest form.", "eV": {"r²SCAN+rVV10": 0.16, "CCSD(T) on a cluster": 0.16, "HSE06-D3(BJ)": 0.3, "rev-vdW-DF2": 0.23, "RPBE": -0.17, "ωB97M-V": 0.1}, "agreement": "The slab's 4 methods with dispersion agree on the sign, and span 0.20 eV, or 125% of r²SCAN+rVV10's value. RPBE, without dispersion, has the opposite sign to r²SCAN+rVV10.", "zero_point_term_to_add_eV": {"r²SCAN+rVV10": 0.01}}, {"quantity": "reaction energy to the lowest product found", "definition": "The same equation's energy, to the lowest product of a separate search over sites and conformers, which a learned potential proposed and DFT relaxed. No path to that product was calculated. This case's series take this value. Its route or site, before it relaxed: at an OH bonded to one Si, with that group's own hydrogen. In it O97 is bonded to Si74 and Zr100; Zr100 is bonded to N102, O99, O92, O97 and O95.", "eV": {"r²SCAN+rVV10": 0.04, "HSE06-D3(BJ)": 0.2, "rev-vdW-DF2": 0.1, "RPBE": -0.36, "ωB97M-V": -0.01}, "agreement": "The slab's 4 methods with dispersion lie on both sides of zero, and span 0.21 eV. RPBE, without dispersion, has the opposite sign to r²SCAN+rVV10."}, {"quantity": "reaction energy before anything leaves", "definition": "The energy of the path's end less that of the surface before the step.", "eV": {"r²SCAN+rVV10": -0.89, "CCSD(T) on a cluster": -0.96, "HSE06-D3(BJ)": -0.69, "rev-vdW-DF2": -0.73, "RPBE": -0.45, "ωB97M-V": -0.96}, "agreement": "The slab's 4 methods with dispersion agree on the sign, and span 0.27 eV, or 30% of r²SCAN+rVV10's value. RPBE, without dispersion, has the same sign as r²SCAN+rVV10.", "zero_point_term_to_add_eV": {"r²SCAN+rVV10": 0.1}}, {"quantity": "desorption energy of what leaves", "definition": "The energy of the products apart less that of the path's end. It includes the surface's relaxation afterwards, and no barrier to it was searched for.", "eV": {"r²SCAN+rVV10": 1.05, "CCSD(T) on a cluster": 1.12, "HSE06-D3(BJ)": 0.99, "rev-vdW-DF2": 0.96, "RPBE": 0.28, "ωB97M-V": 1.06}, "agreement": "The slab's 4 methods with dispersion agree on the sign, and span 0.10 eV, or 10% of r²SCAN+rVV10's value. RPBE, without dispersion, has the same sign as r²SCAN+rVV10.", "zero_point_term_to_add_eV": {"r²SCAN+rVV10": -0.09}}], "states": {"about": "All of these are r²SCAN+rVV10's, unless a key names another method. An atom's number is its place in the cell, and a bonded neighbour is any atom within about 1.3 times the sum of the covalent radii, which at a saddle can be a mere contact. Energies count from the surface before the step, with any arriving gas far away. Stiff vibrations are the harmonic ones above 1300 cm⁻¹, of the atoms around the reacting bonds alone. A slab's gap and edges are those of the whole thin slab at its k-points, surface states and underside included, so they aren't the material's own. Where a molecule has no bound empty level, its LUMO is a state of its box. The dipole is the whole cell's, and is positive where its positive end is on top.", "in_order": [{"state": "the surface before the step", "is": "a minimum", "energy_eV": 0.0, "lengths_Å": {"H98–N111": 4.85, "Zr100–O95": 4.17, "O97–H98": 0.98, "H96–O97": 2.93, "Zr100–N111": 2.01, "O95–H96": 0.97}, "bonded_neighbours_Å": {"O95": "H96 0.97, Si72 1.63", "H96": "O95 0.97", "O97": "H98 0.98, Si74 1.60", "H98": "O97 0.98", "Zr100": "N102 2.00, N111 2.01, O92 2.03, O99 2.07, C110 2.84", "N111": "C112 1.44, C110 1.45, Zr100 2.01"}, "bader_charges_e": {"O95": -1.45, "H96": 0.62, "O97": -1.5, "H98": 0.66, "Zr100": 2.46, "N111": -1.25}, "gap_eV": {"r²SCAN+rVV10": 3.96, "HSE06-D3(BJ)": 4.85}, "band_edges_from_the_vacuum_eV": {"r²SCAN+rVV10": {"highest_filled": -5.63, "lowest_empty": -1.66}, "HSE06-D3(BJ)": {"highest_filled": -6.27, "lowest_empty": -1.42}}, "dipole_e_Å": -0.23}, {"state": "the path's start", "is": "a minimum", "energy_eV": 0.08, "lengths_Å": {"H98–N111": 1.66, "Zr100–O95": 3.25, "O97–H98": 1.03, "H96–O97": 1.7, "Zr100–N111": 2.11, "O95–H96": 0.98}}, {"state": "the path's end", "is": "a minimum", "energy_eV": -0.89, "lengths_Å": {"H98–N111": 1.03, "Zr100–O95": 2.16, "O97–H98": 1.82, "H96–O97": 0.98, "Zr100–N111": 2.29, "O95–H96": 2.58}, "bonded_neighbours_Å": {"O95": "Si72 1.60, Zr100 2.16", "H96": "O97 0.98", "O97": "H96 0.98, Si74 1.62", "H98": "N111 1.03", "Zr100": "O99 2.01, O92 2.02, O95 2.16, N102 2.06, N111 2.29", "N111": "H98 1.03, C110 1.47, C112 1.47, Zr100 2.29"}, "bader_charges_e": {"O95": -1.56, "H96": 0.65, "O97": -1.48, "H98": 0.46, "Zr100": 2.58, "N111": -1.16}, "gap_eV": {"r²SCAN+rVV10": 3.95, "HSE06-D3(BJ)": 4.8}, "dipole_e_Å": 0.29}, {"state": "the surface after the step", "is": "a minimum", "lengths_Å": {"Zr100–O95": 2.0, "H96–O97": 0.97, "O95–H96": 2.51}, "stiff_vibrations_per_cm": [3652], "bonded_neighbours_Å": {"O95": "Si72 1.61, Zr100 2.00", "H96": "O97 0.97", "O97": "H96 0.97, Si74 1.61", "Zr100": "N102 2.00, O99 2.00, O95 2.00, O92 2.03"}, "bader_charges_e": {"O95": -1.51, "H96": 0.65, "O97": -1.48, "Zr100": 2.55}, "gap_eV": {"r²SCAN+rVV10": 4.09, "HSE06-D3(BJ)": 5.0}, "band_edges_from_the_vacuum_eV": {"r²SCAN+rVV10": {"highest_filled": -5.9, "lowest_empty": -1.81}, "HSE06-D3(BJ)": {"highest_filled": -6.54, "lowest_empty": -1.54}}, "dipole_e_Å": -0.18}, {"state": "the leaving gas", "is": "a molecule of C₂H₇N", "lengths_Å": {"H98–N111": 1.01}, "bonded_neighbours_Å": {"H98": "N111 1.01", "N111": "H98 1.01, C110 1.45, C112 1.45"}, "bader_charges_e": {"H98": 0.34, "N111": -1.03}, "homo_lumo_gap_eV": {"r²SCAN+rVV10": 5.14, "HSE06-D3(BJ)": 5.59}}]}, "structures": {"about": "Positions in Å of the reacting groups and the atoms that hold them, with the vacuum along +z. The slab is periodic in its plane, so two bonded atoms may be printed a cell apart. The minima and saddles are r²SCAN+rVV10's.", "the path's start": "Si72 8.31 6.28 14.70; Si74 7.36 1.81 14.87; O92 11.08 1.38 15.80; O95 8.50 4.87 15.46; H96 7.76 4.26 15.65; O97 7.33 2.71 16.20; H98 8.18 2.77 16.78; O99 11.41 5.06 15.71; Zr100 11.12 3.26 16.53; N102 12.73 3.14 17.72; C110 9.34 1.85 18.64; N111 9.45 3.05 17.80; C112 9.00 4.24 18.52; H113 9.67 0.97 18.09; H114 9.93 1.94 19.56; H115 8.29 1.69 18.94; H116 9.53 4.35 19.47; H117 9.15 5.13 17.92; H118 7.92 4.17 18.74", "the path's end": "Si72 8.63 5.56 14.56; Si74 7.24 2.00 14.79; O92 11.00 1.47 15.79; O95 9.33 4.16 14.92; H96 6.94 3.92 15.86; O97 6.99 2.97 16.07; H98 8.35 3.35 17.21; O99 11.76 5.18 15.70; Zr100 10.90 3.44 16.23; N102 12.26 3.36 17.77; C110 9.25 2.45 18.79; N111 9.20 3.51 17.77; C112 9.15 4.85 18.37; H113 9.32 1.48 18.31; H114 10.13 2.59 19.42; H115 8.35 2.48 19.42; H116 10.07 5.03 18.92; H117 9.03 5.60 17.59; H118 8.30 4.93 19.05"}, "notes_on_the_results": {"doubts": ["The step draws O92 and O95, which are to hold Zr100, from 4.7 to 3.4 Å apart. Its energies include any strain of that, and may be far lower at a closer pair."]}, "run_times": ["search for the lowest product with the learned potential PET-MAD and D3(BJ), 3 runs (118 to 138 atoms): 590 to 1,093 s each on 16 vCPUs (AMD EPYC).", "first guesses at the step's saddles with the learned potential PET-MAD and D3(BJ), 3 runs (118 to 138 atoms): 968 to 1,072 s each on 16 vCPUs (AMD EPYC).", "relaxations with a learned potential, and not DFT, 3 runs (108 to 128 atoms): 8 to 94 s each on one shared H100.", "checks of the proposed structures with the learned potential PET-MAD and D3(BJ), 4 runs (118 to 138 atoms): 70 to 423 s each on 8 vCPUs (AMD EPYC, Intel Xeon).", "r²SCAN+rVV10 relaxation in our DFT code, with the learned potential PET-MAD choosing the steps, 17 runs (101 to 128 atoms): 30 to 234 s each on 16 vCPUs (AMD EPYC, Intel Xeon).", "r²SCAN+rVV10 single point in our DFT code, with a search for lower electronic states, 19 runs (101 to 128 atoms): 40 to 278 s each on 16 vCPUs (AMD EPYC, Intel Xeon).", "r²SCAN+rVV10 relaxation of a molecule in our DFT code, with the learned potential PET-MAD choosing the steps (37 atoms): 56 s on 16 vCPUs (AMD EPYC).", "r²SCAN+rVV10 single point of a molecule in our DFT code, with a search for lower electronic states (37 atoms): 48 s on 16 vCPUs (AMD EPYC).", "search for the step's paths with the learned potential PET-MAD and D3(BJ) (118 atoms): 5,188 s on 16 vCPUs (AMD EPYC).", "searches for saddles and their ends with a learned potential, and not DFT, 3 runs (118 atoms): 39 to 323 s each on one shared H100.", "turning groups about their bonds, with no energies: 3 s on 4 vCPUs (AMD EPYC).", "r²SCAN+rVV10 search for saddles and their ends in our DFT code, with the learned potential PET-MAD choosing the steps (118 atoms): 5,138 s on 16 vCPUs (Intel Xeon).", "r²SCAN+rVV10 relaxation of a molecule in our DFT code, with the learned potential PET-MAD choosing the steps, 2 runs (10 atoms): 21 to 22 s each on 8 vCPUs (AMD EPYC).", "r²SCAN+rVV10 single point of a molecule in our DFT code, with a search for lower electronic states, 2 runs (10 atoms): 19 s each on 8 vCPUs (AMD EPYC).", "rev-vdW-DF2 single point in our DFT code, with a search for lower electronic states, 2 runs (108 to 118 atoms): 57 to 89 s each on 16 vCPUs (AMD EPYC, Intel Xeon).", "RPBE single point in our DFT code, with a search for lower electronic states, 2 runs (108 to 118 atoms): 39 to 58 s each on 16 vCPUs (Intel Xeon).", "HSE06-D3(BJ) single point in our DFT code, with a search for lower electronic states, 2 runs (108 to 118 atoms): 196 to 217 s each on 16 vCPUs (AMD EPYC).", "ωB97M-V single point in our DFT code, with a search for lower electronic states, 2 runs (108 to 118 atoms): 612 to 756 s each on 16 vCPUs (AMD EPYC, Intel Xeon).", "rev-vdW-DF2 single point of a molecule in our DFT code, with a search for lower electronic states (10 atoms): 15 s on 8 vCPUs (AMD EPYC).", "RPBE single point of a molecule in our DFT code, with a search for lower electronic states (10 atoms): 8 s on 8 vCPUs (AMD EPYC).", "HSE06-D3(BJ) single point of a molecule in our DFT code, with a search for lower electronic states (10 atoms): 17 s on 8 vCPUs (AMD EPYC).", "ωB97M-V single point of a molecule in our DFT code, with a search for lower electronic states (10 atoms): 45 s on 8 vCPUs (AMD EPYC).", "rev-vdW-DF2 single points on 2 structures in our DFT code, with a search for lower electronic states (118 atoms): 85 s on 16 vCPUs (AMD EPYC).", "RPBE single points on 2 structures in our DFT code, with a search for lower electronic states (118 atoms): 89 s on 16 vCPUs (Intel Xeon).", "HSE06-D3(BJ) single points on 2 structures in our DFT code, with a search for lower electronic states (118 atoms): 606 s on 16 vCPUs (Intel Xeon).", "ωB97M-V single points on 2 structures in our DFT code, with a search for lower electronic states (118 atoms): 1,487 s on 16 vCPUs (Intel Xeon).", "r²SCAN+rVV10 force constants by finite differences in our DFT code, 3 runs (108 to 118 atoms): 481 to 1,324 s each on 16 vCPUs (AMD EPYC, Intel Xeon).", "r²SCAN+rVV10 force constants by finite differences in our DFT code (10 atoms): 202 s on 8 vCPUs (AMD EPYC).", "single points of a molecule or a capped cluster in HSE06-D3(BJ), ωB97M-V, r²SCAN+rVV10, in a triple-zeta basis, in our DFT code, 4 runs (10 to 29 atoms): 9 to 64 s each on 8 vCPUs (Intel Xeon).", "CCSD(T) of a molecule or a capped cluster in a triple-zeta basis, with MP2 in a quadruple-zeta one, in our DFT code, 2 runs (29 atoms): 169 to 500 s each on 32 vCPUs (AMD EPYC).", "CCSD(T) of a molecule or a capped cluster in a triple-zeta basis, with MP2 in a quadruple-zeta one, in our DFT code (19 atoms): 271 s on 16 vCPUs (Intel Xeon).", "CCSD(T) of a molecule or a capped cluster in a triple-zeta basis, with MP2 in a quadruple-zeta one, in our DFT code (10 atoms): 46 s on 8 vCPUs (Intel Xeon)."]}